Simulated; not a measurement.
{"formula": "Sr2RhPtGa4", "space_group": "Amm2", "property": "optical response and colour of a metal", "method": {"name": "r²SCAN", "program": "dft", "known_error": "In our tests on 21 metals, its reflectance near 633 nm missed the measured one by 4 percentage points in the median, but by 19 to 28 in copper, TiN and AuAl₂, and in an earlier test by 38 in VN."}, "notes": ["The spectrum is that of independent particles, without local fields or spin–orbit coupling. The free electrons' damping isn't calculated, but taken as 0.1 eV. The transitions between bands are smeared by 0.1 eV, and their lifetimes, which would smooth peaks and dips, are left out.", "A reflectance is a flat surface's at normal incidence, and the colour is that of its mirror reflection in daylight. They and ε are means over polarisations. The film is free-standing and has that mean ε, and the sunlight is AM1.5G. The sphere is far smaller than the wavelength, and a value for a range is a mean over photon energy.", "The lowest plasmon is taken as the first energy at which ε₁ rises through zero with an ε₂ under 2, or under 5 if that zero is sharp. The strongest peak of energy loss can lie far higher. Over 8 eV ε₁ often grazes zero, so the plasmon can be many eV wide, and another zero could have counted. Its energy hasn't been tested against measurement."], "values": {"unscreened_plasma_energy_of_free_electrons_eV": 4.29, "least_unscreened_plasma_energy_over_polarisations_eV": 3.18, "polarisation_of_plasmon_and_onset": "along b", "lowest_plasmon_eV": 13.01, "interband_onset_eV": null, "reflectance_percent": {"450 nm": 38, "550 nm": 54, "633 nm": 64, "650 nm": 64}, "permittivity_at_633_nm": {"ε1": -8.5, "ε2": 12}, "interband_ε2": {"0.5 eV": 53, "0.75 eV": 37, "1 eV": 31, "1.25 eV": 26, "1.5 eV": 20, "2 eV": 11, "3 eV": 7.9, "5 eV": 5.2}, "plasmonic_quality_−ε1/ε2_at_633_nm": 0.69, "colour_CIELAB": {"L*": 79, "a*": 4, "b*": 17, "C*": 17}, "sunlight_absorbed_by_an_opaque_piece_percent": 40, "daylight_through_a_10_nm_film_percent": 42, "width_of_hyperbolic_range_eV": 0.0, "absorption_of_a_small_sphere_in_water_um2_per_um3": {"400 to 700 nm": 27, "700 to 1350 nm": 5.7}, "mean_interband_ε2_from_800_to_2500_nm": 32}, "structure": {"cell": {"a": 7.371, "b": 4.173, "c": 11.193}, "sites": [["Sr", "2a", 0, 0, 0], ["Sr", "2b", 0.5, 0, 0.1067], ["Rh", "2a", 0, 0, 0.2696], ["Pt", "2b", 0.5, 0, 0.8334], ["Ga", "4c", 0.1881, 0, 0.7254], ["Ga", "4c", 0.3029, 0, 0.3793]], "relaxed_in": "r²SCAN", "starting_structure": "a calculated one from the Open Quantum Materials Database"}, "ground_state": {"method": "r²SCAN", "program": "dft", "energy_above_hull_meV_per_atom": 41, "magnetic_order": "none"}, "notes_on_the_results": {"notes": ["The free electrons' plasma energy is 4.29 eV (4.7 along a, 4.8 along b and 3.2 along c). The plasmon is given for light polarised along b, where the crystal conducts best. That polarisation's ε₁ first rises through zero at 3.21 eV, but with an ε₂ of 8.0 that is too damped to count as a plasmon. The lowest zero that is sharp, or has little loss, is the plasmon at 13.01 eV.", "Up to 8 eV, the mean ε₂ of the transitions between bands has local peaks of 9.1 at 3.5 eV and 5.1 at 6.8 eV. For light polarised along b, the ε₂ of the transitions between bands is already over 1 at 0.3 eV, the lowest energy that is looked at, so no onset is given. A clear window, in which it stays under 1 just above the plasmon, is looked for only where the plasmon lies under 5 eV.", "At 633 nm, by axis, ε is −8.6 + 10i along a, −15 + 12i along b and −2.3 + 15i along c. Depending on the polarisation, it reflects 65% along a, 75% along b and 52% along c, a contrast of 22 points by the unrounded values.", "The absorption of a small sphere of it in water has no strong, clear peak between 0.5 and 5 eV, but rises to 83 μm² per μm³ by 5 eV. The sphere's plasmon needs ε₁ near −3.5 and a small ε₂.", "From 3.33 eV to 7.60 eV, ε₁ is negative for one polarisation and positive for another, and that is the widest of several such stretches. But to count as hyperbolic it has to be larger in size than ε₂ in both, and no such range is 0.05 eV wide. Within that stretch it comes nearest at 6.88 eV, where ε is −1.4 + 5.0i along a, −1.0 + 5.2i along b and 1.5 + 5.0i along c."]}, "run_times": {"this_property": ["r²SCAN single point with independent-particle optics (8 atoms, 384 k-points, 125 bands, k·p interpolation between the k-points): 2.9 min on 4 vCPUs (AMD EPYC)."]}}